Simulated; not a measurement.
{"formula": "SrCa3Hf4O12", "space_group": "Pm", "property": "point defect", "of": {"defect": "Hf on Ca's site", "site": ["Ca", "1a", 0.4754, 0, 0.5063]}, "method": {"name": "HSE06 supercell at one k-point, with the atoms held where r²SCAN left them after a search in PBEsol, and corrected for its size", "program": "VASP 6.6.1, with our DFT code for the band gap and the permittivities, and pydefect 0.10.1 for the correction"}, "notes": ["Each charge's spin was chosen at a k-point that splits degenerate levels, and in PBEsol unless another came close there, so a higher one may be the true one. Only the nearest neighbours are listed, so longer bonds may be left out.", "The remaining notes are on the crystal's structure and ground state.", "The gap in r²SCAN is typically 20 to 30% too narrow, by our tests."], "caution": "Some of these results are doubtful; see the notes after them.", "structure": {"cell": {"a": 5.61, "b": 8.022, "c": 5.752, "beta": 89.91}, "sites": [["Sr", "1a", -0.0015, 0, -0.0039], ["Ca", "1a", 0.4754, 0, 0.5063], ["Ca", "1b", 0.4986, 0.5, 0.415], ["Ca", "1b", 0.9782, 0.5, 0.9064], ["Hf", "2c", 0.4884, 0.2531, 0.9591], ["Hf", "2c", 0.9896, 0.2522, 0.4565], ["O", "1a", 0.5664, 0, 0.9201], ["O", "1a", 0.8894, 0, 0.4405], ["O", "1b", 0.0891, 0.5, 0.4894], ["O", "1b", 0.3858, 0.5, 1.0015], ["O", "2c", 0.1965, 0.2093, 0.7491], ["O", "2c", 0.2914, 0.1982, 0.2582], ["O", "2c", 0.6947, 0.3063, 0.6648], ["O", "2c", 0.7904, 0.3024, 0.1591]], "relaxed_in": "r²SCAN", "starting_structure": "a calculated one from the Materials Project"}, "values": {"host_band_gap_eV": 6.07, "stable_charges": [2, 1, 0], "further_charges_may_be_stable": true, "transition_levels": [{"charges": "+2/+1", "above_valence_band_eV": 5.58, "below_conduction_band_eV": 0.49}, {"charges": "+1/0", "above_valence_band_eV": 5.69, "below_conduction_band_eV": 0.38}]}, "ground_state": {"method": "r²SCAN", "program": "our DFT code", "energy_above_hull_meV_per_atom": 8, "magnetic_order": "none"}, "notes_on_the_results": {"notes": ["Charges from +2 to 0 were calculated, in a supercell of 80 atoms whose images lie 11.2 Å apart. There, at one mean-value k-point, away from Γ, VASP relaxed 13 defect structures with PBEsol, and then, with r²SCAN, the best at each charge that the defect held. A relaxation stops, often at its first step in the second functional, once it is predicted to gain under 4 meV more in the first or 8 meV in the second, and that gain is counted. One that runs out of steps may have up to 50 meV left. The size correction (after Kumagai and Oba) uses a static permittivity of 24 to 37 by axis. Of three sites it is on the one that is lowest at a charge of +2, by 0.02 and 0.13 eV in PBEsol. Its other charges were started only there, and on another site its levels may differ.", "VASP then ran HSE06 on four of the defect's structures and on the perfect cell, with the atoms held. Those are the states that were stable in r²SCAN or might become so, with any other spin that lay lowest in PBEsol but that neither of the two could hold, and the hybrid hasn't tested any other charge. The valence-band top is the perfect cell's highest level, moved by r²SCAN's step from its k-point to the true top, and the gap of 6.1 eV is HSE06's by our DFT code. These values leave out spin–orbit coupling, which narrows the ground state's gap by 0.08 eV.", "As the Fermi level rises through the gap, the defect's charge goes from +2 to +1, then 0. (+2/+1) lies 5.58 eV above the valence-band top and 0.49 eV below the conduction-band bottom. (+1/0) lies 5.69 eV above the valence-band top and 0.38 eV below the conduction-band bottom. No negative state was found to be stable in the gap.", "Counting from the valence-band top, the study from r²SCAN's energies, in the same gap, has (+2/+1) at 5.37 eV; (+1/0) unsettled at 5.81 eV. That study's energy at a charge of +1 isn't plain r²SCAN's, whose self-interaction tends to spread a carrier. The trapped electron's energy is taken from its orbital, as calculated in the same structure without that carrier.", "At a charge of +2, it has 6 O at 2.13 to 2.22 Å, where Ca had 6 O at 2.35 to 2.69 Å. At a charge of +1, with one unpaired electron and 79% of the atoms' spin on one Hf, it has 6 O at 2.09 to 2.36 Å, where Ca had 6 O at 2.35 to 2.69 Å (of which 1 O is now 3.38 Å away), and lies 0.4 Å off the site. At a charge of 0, it has 6 O at 2.12 to 2.40 Å, where Ca had 6 O at 2.35 to 2.69 Å (of which 1 O is now 3.61 Å away), and lies 0.3 Å off the site, and one O atom has moved 0.8 Å away from the defect's site.", "With self-interaction taken out, the study in r²SCAN traps an electron 0.70 eV from the conduction-band bottom, at a charge of +1. Methods can differ by half an eV or more on such a carrier, even on one structure.", "Where Hf has a partly filled d or f shell, its levels are less sure, since its structures and spins come from semilocal functionals, and a hybrid too can misplace such a shell. No run was made at a negative charge, since the search stops where PBEsol shows no level of the defect's own for more electrons, so such a state isn't ruled out.", "The charge +1 is stable by only 0.06 eV, which is within this method's error, so it may not be stable at all. HSE06 often makes so wide a gap too narrow, by a few tenths of an eV or, in the widest, by over 2 eV, so levels may lie further from one edge or both than is given, and one just inside the true gap may be missed."], "on_the_method": {"known_error": "This sort of defect wasn't checked systematically, but donors' levels deeper than 0.1 eV were 0.3 eV from measured ones on average, and anion vacancies' 0.5 eV."}}, "run_times": {"this_property": ["Our DFT code, r²SCAN single point (20 atoms, 36 k-points): 23 s on 4 vCPUs (Intel Xeon).", "Our DFT code, HSE06 single point with band energies (20 atoms, 24 k-points, bands at 1 k-point): 90 s on 16 vCPUs (Intel Xeon).", "Our DFT code, r²SCAN single point with band energies (20 atoms, 84 k-points, bands at 4 k-points): 39 s on 4 vCPUs (Intel Xeon).", "Our DFT code, r²SCAN DFPT Γ-point phonons, permittivity and Born charges with their ground state (20 atoms, 36 k-points, further k-points of its own for the field's response): 93 s on 16 vCPUs (AMD EPYC).", "pydefect, finite-size charge corrections, 21 runs: 1 to 4 s each on 4 vCPUs (AMD EPYC), summing to 52 s.", "Its runs, timed or not, include those on the perfect crystal, and the semilocal search for the defect's structures."]}}